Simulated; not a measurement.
{"formula": "Sc5IrPt4", "space_group": "P4/mmm", "property": "electric field gradients and quadrupole couplings", "method": {"name": "r²SCAN", "program": "our DFT code", "known_error": "In our tests on 74 crystals, none a known magnet or with a U, 83 quadrupole couplings lay typically 10% from the measured ones, but small ones can be far off, and in four salts with nearly degenerate d orbitals Fe's Mössbauer splittings were mostly 1.6 to 3 times too large."}, "notes": ["The gradients are for atoms at rest. Vzz is the tensor's principal value of largest size. A coupling is the size of eQVzz/h, for the isotope's tabulated quadrupole moment Q (Stone, IAEA, INDC(NDS)-0833, 2021). A site's number counts its element's sites in the structure's order. The gradients are calculated with harder PAW data than usual, which can change the gradients at elements other than Ir by about a tenth.", "Spin–orbit coupling is left out, which can move the gradients at and beside Ir and Pt. In our tests it moved some heavy elements' by next to nothing, and Bi's in Bi₂Se₃ by over half.", "The gradient at Ir is less sure than the known error says. In our repeats of gradients over 0.3 × 10²¹ V/m² that passed our other checks, our DFT code's and VASP's sizes differed by over a quarter at 17 of 48 sites of Ni and 12 of 44 of Ir, against 4% of all others.", "The gradients are those of the magnetic state, whose order, uneven filling of the orbitals or slight distortion can give a site a gradient or an asymmetry that the structure's symmetry forbids. Where it makes a site's atoms differ, the largest is given. An NQR line leaves out the hyperfine field of that order, which would split it."], "caution": "Some of these results are doubtful; see the notes after them.", "structure": {"cell": {"a": 3.26, "c": 16.455}, "sites": [["Sc", "1a", 0, 0, 0], ["Sc", "2g", 0, 0, 0.2022], ["Sc", "2g", 0, 0, 0.4028], ["Ir", "1d", 0.5, 0.5, 0.5], ["Pt", "2h", 0.5, 0.5, 0.1015], ["Pt", "2h", 0.5, 0.5, 0.3024]], "relaxed_in": "r²SCAN", "starting_structure": "a calculated one from the Alexandria database"}, "values": {"sites": {"Sc1": {"Vzz_1e21_V_per_m2": -0.38, "asymmetry": 0.0, "isotope": "45Sc", "quadrupole_coupling_size_MHz": 2.0, "highest_NQR_line_MHz": 0.429}, "Sc2": {"Vzz_1e21_V_per_m2": -0.14, "asymmetry": 0.0, "isotope": "45Sc", "quadrupole_coupling_size_MHz": 0.731, "highest_NQR_line_MHz": 0.157}, "Sc3": {"Vzz_1e21_V_per_m2": 0.0}}}, "ground_state": {"method": "r²SCAN", "program": "our DFT code", "energy_above_hull_meV_per_atom": 17, "magnetic_order": "ferromagnetic", "kind_of_order_is_decided_in_this_method": false}, "notes_on_the_results": {"notes": ["At Ir, a coarser mesh of k-points changes the gradient by 9%.", "By Löwdin's projections, Ir's d orbitals hold 8.14 electrons, and dxy + dx²−y² − (dxz + dyz)/2 − dz² is −0.05, with z along the axis of Vzz. These counts move charge from anions to cations, so they compare only between sites with like neighbours, and to about 0.03 electron. A positive imbalance makes Vzz more positive, but uneven p orbitals, which aren't counted, often outweigh it.", "At Sc3, Vzz is under 0.005 in size, and is counted as zero.", "The gradient at Pt1 and Pt2 is what is left of large parts that cancel. In our repeats of gradients over 0.3 × 10²¹ V/m² that passed our other checks, our DFT code's and VASP's sizes differed by over a quarter at 3 of 36 sites of Pd and 12 of 55 of Pt.", "At Sc1, Sc2, Pt1 and Pt2, a coarser mesh of k-points may change the gradient by up to a quarter, or by 0.04 × 10²¹ V/m² where it is small.", "The remaining notes are on the crystal's structure and ground state.", "The magnetic order is undecided, since the lowest states are too close to rank with confidence. DFT often gives a metal weak moments that the real one lacks, so this one's may not be real."]}, "run_times": {"this_property": ["Our DFT code, r²SCAN single point with electric field gradients, 2 runs (10 atoms, spin-polarised, 800 eV cutoff): 96 s (1,176 k-points) and 2.6 min (2,352 k-points) on 16 vCPUs (AMD EPYC).", "Our DFT code, r²SCAN single point (10 atoms, 484 k-points, spin-polarised): 71 s on 4 vCPUs (AMD EPYC).", "Together these used 72 vCPU-minutes."]}}